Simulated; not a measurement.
{"formula": "Hf2ZrNiPd3As4", "space_group": "Pm", "property": "Bader charges", "method": {"name": "r²SCAN, with Bader's analysis of the density", "program": "our DFT code", "known_error": "In our tests on over 100 crystals, our DFT code's and VASP's mean charges of an element differed by 0.01 e in the median, and by about 0.3 e at most, in perchlorates, where our DFT code's match a calculation with all the electrons."}, "notes": ["Sites are numbered by element in the order of the structure's list, and are given only where an element's atoms differ by 0.05 e or more.", "A Bader charge is not an oxidation state: in a salt it's usually smaller, and in an alloy it also counts how the atoms share the space.", "Our own script averages the atoms' charges, and gives any maximum of the density on a bond between two like atoms of a non-metal or metalloid to those atoms.", "Electrons between the atoms, as in an electride, count as an atom's unless the density has a maximum there.", "The values leave out spin–orbit coupling."], "values": {"mean_charges_e": {"Hf": 1.71, "Zr": 1.69, "Ni": -0.08, "Pd": -0.53, "As": -0.86}, "charges_of_unlike_sites_e": {"Hf1": 1.74, "Hf2": 1.68, "Pd1": -0.44, "Pd2": -0.56, "Pd3": -0.58, "As1": -0.75, "As2": -0.72, "As3": -0.88, "As4": -1.1}, "mean_basin_volumes_Å3": {"Hf": 13.7, "Zr": 13.9, "Ni": 13.5, "Pd": 17.8, "As": 20.9}}, "structure": {"cell": {"a": 6.527, "b": 3.887, "c": 7.565, "beta": 90.54}, "sites": [["Hf", "1a", 0, 0, 0], ["Hf", "1a", 0.4983, 0, 0.1425], ["Zr", "1b", 0.5708, 0.5, 0.5148], ["Ni", "1a", 0.89, 0, 0.373], ["Pd", "1a", 0.4119, 0, 0.7659], ["Pd", "1b", 0.179, 0.5, 0.2669], ["Pd", "1b", 0.687, 0.5, 0.8895], ["As", "1a", 0.2739, 0, 0.4554], ["As", "1a", 0.8241, 0, 0.682], ["As", "1b", 0.2739, 0.5, 0.9424], ["As", "1b", 0.7899, 0.5, 0.2114]], "relaxed_in": "r²SCAN", "starting_structure": "a calculated one from the Open Quantum Materials Database"}, "ground_state": {"method": "r²SCAN", "program": "our DFT code", "energy_above_hull_meV_per_atom": 25, "magnetic_order": "none"}, "run_times": {"this_property": ["Our DFT code, r²SCAN single point with Bader charges (11 atoms, 448 k-points): 31 s on 16 vCPUs (Intel Xeon)."]}}